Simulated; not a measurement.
{"formula": "CoH2Br2", "space_group": "C2/m", "property": "refractive index and optical absorption", "method": {"name": "r²SCAN+U+rVV10 by independent particles, moved to HSE06's gap, without excitons, local fields, phonons or spin–orbit coupling", "program": "dft", "known_error": "We have no test on magnets, and in our tests on 54 other crystals with direct gaps over 1.2 eV, it missed the refractive index measured below the gap by 3% on average."}, "notes": ["In a magnet one shift for all transitions is crude, and those within an ion's own shell, which colour many such crystals, are missing. Local fields would lower the index and the absorption most for light polarised perpendicular to its layers. In our tests on four layered semiconductors, that index less the one within the layers was 0.2 to 0.6 too high, so a large birefringence may be half the real one, and a small one many times too small or of the wrong sign.", "The onsets share the error of HSE06's gap. In our tests on 44 magnetic insulators of 3d metals, HSE06 missed the measured gap, mostly an edge of absorption, by 0.7 eV on average, and was usually too wide.", "The remaining notes are on the crystal's structure and ground state.", "In our tests on five chlorides and bromides, the gap in r²SCAN with a U was up to 1.5 eV too narrow.", "r²SCAN+U+rVV10 can choose the wrong magnetic order, or give one to a crystal that really has none."], "caution": "The crystal's structure or ground state is in some doubt; see the notes after the results.", "values": {"refractive_index_at_long_wavelengths": 1.82, "electronic_permittivity": 3.32, "refractive_index_at_589_nm": 1.87, "refractive_index_at_589_nm_by_polarisation": {"at 7° from c": 1.81, "along b": 1.89, "nearly perpendicular to the bc plane": 1.91}, "birefringence_at_long_wavelengths": 0.086, "birefringence_at_589_nm": 0.098, "abbe_number": 25, "onset_of_direct_absorption_at_1_per_μm_eV": 4.0, "onset_above_band_gap_eV": 0.47, "onset_of_direct_absorption_at_10_per_μm_eV": 4.63, "direct_absorption_at_589_nm_per_μm": 0, "efficiency_of_an_ideal_solar_cell_0.5_μm_thick_by_direct_absorption_percent": 0.0}, "structure": {"cell": {"a": 6.474, "b": 3.743, "c": 8.49, "beta": 90.47}, "sites": [["Co", "2a", 0, 0, 0], ["H", "4i", 0.0498, 0, 0.5223], ["Br", "4i", 0.3316, 0, 0.8303]], "relaxed_in": "r²SCAN+U+rVV10 (U = 2.3 eV on Co)", "starting_structure": "a calculated one from the Alexandria database"}, "ground_state": {"method": "r²SCAN+U+rVV10", "program": "dft", "energy_above_hull_meV_per_atom": 11, "magnetic_order": "ferromagnetic", "kind_of_order_is_decided_in_this_method": false}, "notes_on_the_results": {"notes": ["Every transition is moved up by 0.84 eV, which makes the least direct gap 4.00 eV, as in HSE06. The band gap in HSE06 is 3.53 eV, and without a phonon or the flip of a spin nothing is absorbed between the two.", "The transition across r²SCAN+U+rVV10's least direct gap, at Γ, is allowed: its Kane energy 2|p|²/m is 1.22 eV, as a mean over polarisations. That is summed over the 2 transitions within about 0.03 eV of the lowest.", "Some polarisation reaches 1 per μm at 4.00 eV, and at 4.25 eV all of them do, a spread of 0.25 eV. The first polarisation lies along a and the last along c, 90° apart.", "Up to 11 eV, the mean ε₂, smoothed by 0.1 eV, has 5 peaks, of which the lowest in energy and the most prominent are 0.65 at 4.1 eV, 2.4 at 5.0 eV, 1.8 at 6.4 eV and 5.6 at 8.1 eV.", "The mean indices, the absorption, its onsets and the efficiency are from n and k averaged over the three principal polarisations, whose permittivities are the eigenvalues of the complex tensor. The electronic permittivity is the mean of those eigenvalues in the static limit, and so needn't be the mean index squared.", "The remaining notes are on the crystal's structure and ground state.", "The magnetic order is undecided, since the lowest states are too close to rank with confidence."]}, "run_times": {"this_property": ["HSE06 single point with band energies (5 atoms, 72 k-points, bands at 1 k-point, spin-polarised): 16 s on 16 vCPUs (Intel Xeon).", "r²SCAN+U+rVV10 single point with independent-particle optics (5 atoms, 384 k-points, 192-point k-mesh for the optics, 44 bands, k·p interpolation between the k-points, spin-polarised): 88 s on 4 vCPUs (Intel Xeon).", "r²SCAN+U+rVV10 single point with independent-particle optics (5 atoms, 384 k-points, 1 k-point for the optics, 15 empty bands, spin-polarised): 81 s on 4 vCPUs (Intel Xeon).", "Together these used 16 vCPU-minutes."]}}